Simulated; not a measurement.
{"formula": "FeCl2", "space_group": "C2/m", "property": "magnetic ordering temperature, exchange couplings and magnons", "method": {"name": "r²SCAN+U+rVV10 (U = 2.5 eV on Fe) fit to collinear orders' energies, with a classical Monte Carlo", "program": "The DFT code and UppASD 6.0.2", "known_error": "On oxides and fluorides with a U it was mostly too low, and came within a quarter of the measured ordering temperature for 7 of 9 in our first test but only 1 of 11 in a second, where it gave 0.1 to 2 times the measured one, and it was far too high for a ferromagnetic iodide."}, "notes": ["The couplings are from the energies of collinear orders, with the relaxed crystal held. 24 runs were made, in cells of up to 24 atoms. The k-meshes have 16 to 80 points.", "The Curie–Weiss temperature is much rougher than an ordering temperature, and can have the wrong sign where couplings compete.", "With the same couplings, quantum spins S would have mean-field and Curie–Weiss temperatures (S + 1)/S times as large as these classical ones.", "With a U the couplings and magnons may still be too strong. Classical spins order too low, which can hide that in the temperature.", "The remaining notes are on the crystal's structure and ground state.", "In our tests on five chlorides and bromides, the gap in r²SCAN with a U was up to 1.5 eV too narrow.", "r²SCAN+U+rVV10 can choose the wrong magnetic order, or give one to a crystal that really has none.", "With a U, an order of the d orbitals can distort a crystal far more than it really does."], "caution": "Some of these results are doubtful; see the notes after them.", "values": {"neel_temperature_K": null}, "structure": {"cell": {"a": 6.283, "b": 3.543, "c": 5.809, "beta": 90.01}, "sites": [["Fe", "2a", 0, 0, 0], ["Cl", "4i", 0.3343, 0, 0.7622]], "relaxed_in": "r²SCAN+U+rVV10 (U = 2.5 eV on Fe)", "starting_structure": "a calculated one from the Materials Project"}, "ground_state": {"method": "r²SCAN+U+rVV10", "program": "dft", "energy_above_hull_meV_per_atom": 0, "magnetic_order": "antiferromagnetic"}, "notes_on_the_results": {"notes": ["The fit is too poor for any of the figures below to be given as a value. Such a misfit comes from couplings of more than two spins, from orbitals that are filled differently in different orders, or from longer couplings than could be fitted.", "They are fitted to E = −Σ J e·e over pairs of unit vectors, so a positive J favours parallel spins. There are 7 couplings, out to 6.8 Å, which take in those of longer bonds. Of the couplings, 5 are too small to tell from none, and taken as none. The fit misses the energies by 0.40 meV per spin, where those energies span 6.0 meV per spin. The spins are Fe 4.0 μB, by the orders' net moments.", "The chief couplings in meV, each with the first atom's number of such neighbours and how their spins lie: Fe–Fe +1.32 (4 at 3.61 Å, parallel), −0.16 (4 at 6.84 Å, opposed).", "All of one atom's couplings add up to: Fe +5.94 meV. In such a sum each counts as positive where it favours this order. In the model, parallel spins lie 0.64 meV per spin above this order, with the structure held.", "In the model this order is stable against every small turn, so no spiral, canting or other order lies lower.", "In a classical Monte Carlo (UppASD) it orders at 15 K, against 23 K in mean field. The Curie–Weiss temperature is +18 K.", "Magnons, by UppASD's linear spin-wave theory without anisotropy: their band is 5.6 meV wide, and long waves travel at 0.48 km/s in the fastest direction and 0.26 in the slowest.", "The remaining notes are on the crystal's structure and ground state.", "The crystal's relaxation began in space group P-3m1 with 3 atoms in the primitive cell, and didn't keep that symmetry.", "Learned potentials relaxed some other structures of this formula and put them higher, and DFT didn't calculate them, so one may still be lower."]}, "run_times": {"this_property": ["r²SCAN+U+rVV10 single point, 7 runs (spin-polarised): from 8 s (6 atoms, 80 k-points) to 20 s (12 atoms, 49 k-points) on 4 vCPUs (AMD EPYC), summing to 90 s.", "r²SCAN+U+rVV10 single point, 17 runs (spin-polarised): from 8 s (24 atoms, 21 k-points) to 18 s (24 atoms, 16 k-points) on 16 vCPUs (AMD EPYC), summing to 3.7 min.", "UppASD, classical Heisenberg Monte Carlo temperature scan with the model's ground state and spin waves (2 spins and 8 couplings per cell, supercells of some thousands of spins): 16 s on 16 vCPUs (AMD EPYC).", "Together these used 70 vCPU-minutes."]}}